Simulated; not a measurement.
{"formula": "MgMoSn4", "space_group": "I4/mcm", "property": "relaxed structure and formation energy", "method": {"name": "r²SCAN", "program": "dft", "known_error": "On alloys and other crystals with few anions or none in our tests, it missed measured formation enthalpies by 0.05 eV per atom and volumes by 1.5% on average. Its competing phases and elements may have used any of our builds. Put on one zero, their energies agreed within 0.13 meV per atom in nine of ten, but about one magnetic run in fifty ended in another state."}, "notes": ["A learned potential took the relaxation's first steps, and DFT finished it. No distortion of lower symmetry was looked for, except any that an order of spins or orbitals brings, so the crystal may be unstable against one.", "The values with spin–orbit coupling rest on a further run, with no atom moved. All the others leave it out.", "The hull is built from a list of measured and predicted phases of these elements, in the same method. Most of those were relaxed by a learned potential and then loosely by DFT, which in a few left the potential's cell as it was.", "In our tests the cohesive energies of 22 transition metals missed by 0.4 eV per atom on average, and a compound carries its elements' errors in proportion.", "The states at the Fermi level are averaged over about 0.1 eV.", "The formation energy is relative to hcp Mg, bcc Mo and grey Sn.", "Our list of phases has no other structure of this formula, so none was compared.", "r²SCAN puts grey tin, the reference for Sn, about 0.1 eV per atom too far below white tin, the metal (against the real difference in Mehl et al., arXiv:2010.07168). So a metal's formation energy can be about 0.1 eV too high for each Sn atom, as our fit to measured intermetallics also finds, with a wide scatter. That changes its energy above the hull only where elemental Sn is a competing phase."], "values": {"formation_energy_eV_per_atom": 0.012, "energy_above_hull_meV_per_atom": 77, "cohesive_energy_eV_per_atom": 3.39, "band_gap_eV": 0.0, "states_at_fermi_level_per_eV_per_atom": 0.74, "unenhanced_sommerfeld_coefficient_mJ_per_K2_per_mol_of_atoms": 1.74, "density_g_per_cm3": 7.2, "volume_Å3_per_atom": 22.88, "magnetic_order": "none", "list_of_orders": [{"order": "parallel spins (0.4 μB on Mo)", "energy_meV_per_magnetic_atom": -5.7}, {"order": "no moments", "energy_meV_per_magnetic_atom": 0}], "formation_energy_with_spin_orbit_eV_per_atom": 0.012, "band_gap_with_spin_orbit_eV": 0.0, "states_at_fermi_level_with_spin_orbit_per_eV_per_atom": 0.73, "dimensions_of_bonding": 3, "is_polar": false, "nearest_neighbours_Å": {"Mg–Mo": 2.8, "Mo–Sn": 2.9}, "neighbours": {"Mg": "2 Mo at 2.80 Å (180° apart) and 8 Sn at 3.11 Å", "Mo": "2 Mg at 2.80 Å and 8 Sn at 2.90 Å", "Sn": "2 Mo at 2.90 Å, 5 Sn at 3.02 to 3.25 Å and 2 Mg at 3.11 Å"}, "lowest_mixture_of_other_formulas": [{"formula": "Sn", "share_of_atoms": 0.583}, {"formula": "Mg2Sn", "space_group": "Fm-3m", "share_of_atoms": 0.25, "formation_energy_eV_per_atom": -0.26, "structure_is_from": "the Materials Project"}, {"formula": "Mo", "share_of_atoms": 0.167}], "energy_above_that_mixture_meV_per_atom": 77}, "structure": {"cell": {"a": 7.003, "c": 11.197}, "sites": [["Mg", "4c", 0, 0, 0], ["Mo", "4a", 0, 0, 0.25], ["Sn", "16l", 0.1541, 0.6541, 0.145]], "relaxed_in": "r²SCAN", "before_relaxation": {"source": "a calculated one from the Alexandria database", "space_group": "I4/mcm", "cell": {"a": 7.028, "c": 11.283}, "sites": [["Mg", "4c", 0, 0, 0], ["Mo", "4a", 0, 0, 0.25], ["Sn", "16l", 0.1549, 0.6549, 0.1442]]}}, "notes_on_the_results": {"notes": ["This is the lowest state found from seven collinear starts. The list's distances and energies, per Mo, are from rougher runs with fewer k-points, on the structure relaxed from parallel spins. With the two compared states relaxed and with the full k-points, none of them keeps its moments."]}, "run_times": {"relaxation_and_ground_state": ["The learned potential PET-MAD, first guess at the structure, which DFT may not use (12 atoms): 9 s on 4 vCPUs (AMD EPYC).", "r²SCAN single point, 7 runs (12 atoms): from 9 s (5×5×5 k-mesh, light settings) to 26 s (5×5×5 k-mesh, spin-polarised, light settings) on 4 vCPUs (AMD EPYC), summing to 1.8 min.", "r²SCAN single point, 4 runs (24 atoms, 64 k-points, spin-polarised, light settings): 11 to 14 s each on 16 vCPUs, summing to 53 s.", "r²SCAN relaxation, 5 runs (12 atoms): from 12 s (144 k-points, spin-polarised, 2 steps) to 21 s (144 k-points, spin-polarised, 6 steps) on 16 vCPUs (AMD EPYC), summing to 77 s.", "r²SCAN single point with band energies (12 atoms, 200 k-points, bands at 90 k-points): 12 s on 16 vCPUs (AMD EPYC).", "r²SCAN single point with density of states (12 atoms, 75 k-points, 600-point k-mesh for the density of states): 24 s on 4 vCPUs (AMD EPYC).", "r²SCAN+SOC single point with density of states (12 atoms, 75 k-points, 600-point k-mesh for the density of states): 20 s on 16 vCPUs (AMD EPYC).", "Together these used 53 vCPU-minutes."]}}